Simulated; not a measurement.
{"formula": "Ag2HgSnTeSe3", "space_group": "Cm", "property": "lattice thermal conductivity", "of": {"temperature_K": 600}, "method": {"name": "the phonons' Boltzmann equation by relaxation times, with three-phonon and isotope scattering but none by electrons, and wave-like tunnelling between branches, on forces from r²SCAN+rVV10", "program": "The DFT code and phono3py 4.13, with our own scripts for the force constants", "known_error": "In our tests near 300 K, some in PBEsol, crystals that were too anharmonic for this method or had imaginary modes came out at 0.3 to 4 times the measured value."}, "notes": ["Te and Se are ordered here on sites with like surroundings, over which a real sample may mix them at random. The conductivity is the ordered model's. Scattering by disorder is left out, so the disordered alloy's may be several times lower, above all where it mixes unlike masses.", "An element's sites are numbered in the order in which the structure lists them.", "The supercells' electrons are smeared by 0.2 eV, which weakens any anomaly that comes from the Fermi surface.", "Wavevectors q are in the reciprocal axes of the conventional cell.", "The values leave out spin–orbit coupling.", "The remaining notes are on the crystal's structure and ground state.", "r²SCAN+rVV10 puts Cu's and Ag's filled d levels too high, so such a compound's gap is typically 0.6 to 1.1 eV too narrow, and can close."], "caution": "Some of these results are doubtful; see the notes after them.", "values": {"conductivity_W_per_m_K": null}, "structure": {"cell": {"a": 8.707, "b": 8.533, "c": 7.527, "beta": 124.39}, "sites": [["Ag", "4b", 0, 0.227, 0], ["Hg", "2a", 0.4573, 0, 0.4825], ["Sn", "2a", 0.9608, 0, 0.482], ["Te", "2a", 0.3457, 0, 0.7621], ["Se", "2a", 0.8391, 0, 0.7203], ["Se", "4b", 0.3599, 0.2592, 0.2341]], "relaxed_in": "r²SCAN+rVV10", "starting_structure": "a calculated one from the Open Quantum Materials Database"}, "ground_state": {"method": "r²SCAN+rVV10", "program": "dft", "energy_above_hull_meV_per_atom": 33, "magnetic_order": "none"}, "notes_on_the_results": {"notes": ["The conductivity isn't settled, since the fitted force constants give imaginary phonons, among them one of 2i cm⁻¹ at q = (0, 0, 1/2) (in the Brillouin zone of Cm), with 69% of its kinetic energy on Ag, 19% on Se (12% on Se2) and 11% on Te, which may be the fit's error or a real instability.", "With the imaginary modes simply left out, phono3py gives 0.27 W/(m K) at 600 K, as a mean over directions, with principal values from 0.25 to 0.28. That is by relaxation times and tunnelling, and without four-phonon scattering. It may be far off, and counts as no value. In our test in DFT, five real crystals with modes of up to 110i cm⁻¹ came out at 0.3 to 1.9 times their measured conductivities.", "In r²SCAN+rVV10 the crystal has no gap, or one of under 0.1 eV. Heat that electrons carry, which is most of a good metal's, is left out, and so is their scattering of phonons. In our test, InAs, InSb and black phosphorus, whose calculated gaps are under 0.1 eV, came within 13% of their measured conductivities. Cu, TiC and θ-TaN came within 15% of the lattice's part in published calculations that have that scattering, but W was 4 times as high. Al was about 2 to 3.5 times as high as published even without it. TiN, HfN, TaC and NbC, which were checked for their high values, were 4 to 9 times as high as published lattice parts.", "Its harmonic spectrum, by frozen waves, leaves it unsettled whether any mode is imaginary. The lowest came out at 7i cm⁻¹ at q = (0, 0, 1/2)."]}, "run_times": {"this_property": ["Drawing of randomly displaced supercells: 1 s on 4 vCPUs (AMD EPYC).", "r²SCAN+rVV10 single point, 182 runs: from 17 s (24 atoms, 32 k-points) to 2.0 min (40 atoms, 60 k-points) on 16 vCPUs (AMD EPYC), summing to 1.7 h.", "phono3py, harmonic phonons, after a fit of force constants to given forces (8 atoms, 1,458 q-points): 49 s on 16 vCPUs (AMD EPYC).", "phono3py, phonon Boltzmann transport by relaxation times with three-phonon scattering, after a fit of force constants to given forces (8 atoms, 1,458 q-points): 3.1 min on 16 vCPUs (Intel Xeon).", "Together these used 29 vCPU-hours."]}}